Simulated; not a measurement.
{"material": "amorphous B₀.₈Ba₀.₂O₁.₄ on monolayer WSe₂", "family": "amorphous insulators on monolayer channels", "design": {"channel": "WSe2", "host": "B", "guest": "Ba", "share": 0.2, "nitrogen": 0}, "what": "one periodic stack of amorphous B₀.₈Ba₀.₂O₁.₄ and monolayer WSe₂, with two interfaces", "formula": "Ba12W12B48H8O88Se24", "method": "A stack is periodic, with one perfect trigonal prismatic sheet of 12 formula units between the two faces of a film of the insulator. The film was melted and quenched alone by the learned potential PET-MAD, with every mass set to 25 u, and four hydrogens on each face, which extra anions balance (two H₂O in an oxide). Restraints kept it within 21 Å, the anions apart, and each hydrogen on an anion near its face. That potential, with D3's dispersion, laid the sheet on the film and set the stack's height. Then r²SCAN+rVV10 relaxed its atoms for up to about eight steps at Γ, and r²SCAN at one other k-point lined up the sheet and the film's middle by the potentials at their atoms. The insulator's edges are medians over 6 cells of the glass alone, which PET-MAD quenched and r²SCAN relaxed. They are from PBE0 with 1/ε∞ of exact exchange, in one snapshot of PET-MAD's zero-point and 300 K vibrations. The sheet is cut from the 2H crystal, as r²SCAN+rVV10 relaxes that. Its edges are the free sheet's in HSE06, each moved as spin–orbit coupling moves r²SCAN's. The code is our DFT code, but for the crystal, the spin–orbit shifts and the glass's ε∞, which are VASP's.", "check_against_measurements": {"summary": "This method failed its check, against 20 barriers for holes by photoemission on MoS₂ and WS₂ of one or more layers. A change of insulator was 1.31 eV off (root mean square), where 0.5 was allowed and predicting no change gives 1.28. The values were 1.0 eV off, and the worst, one each of TiO₂ and ZnO, 2.5 eV. Three changes of channel on silica were 0.95 eV off, against 0.57. Six conduction edges by internal photoemission were from 0.4 eV too low to 1.4 eV too high. These figures are from before hydrogen was tethered to the anions in the melt. The channel's gap, which the barrier for electrons subtracts, is unchecked, as are the density, the permittivity and the bonds.", "properties": {}}, "caveats": ["The barriers rest on the dipoles of the film's faces, which the potential and the assumed amount of hydrogen set, and the standard errors leave that out. The potential feels no long-range field, and nothing keeps a film unpolarised. So a stack's barriers are for the film's middle, between faces whose own can differ by 2 eV. An insulator that is grown on a sheet may meet it quite differently, and its screening of the sheet's gap isn't included.", "A stack has a gap if r²SCAN gives it over 0.3 eV at its one k-point. The others are averaged in, and the mean is unsound if they are the majority.", "By our own rule, a cell is partly crystallised if its cations' strongest Bragg peak is over half a perfect crystal's. Glassy ones have 0.15 to 0.4 of it, and some lie between.", "The hybrid's gaps of these glasses can miss those of real films by about 2 eV either way. Silica's is 9.9 eV against a measured 8.9 (Afanas'ev and Stesmans, 2000).", "The quick quench leaves defects in some films, such as molecules of water, or silicon with under four anions."], "this_stack": {"electron_barrier_ev": 2.404, "hole_barrier_ev": 4.219, "r2scan_gap_at_one_k_point_ev": 2.301}, "mean_of_all_stacks": {"electron_barrier_ev": 2.662, "hole_barrier_ev": 3.962, "percent_with_a_gap": 100.0}, "partly_crystallised": false, "strongest_bragg_peak_of_the_cations": 0.129, "closest_pair_across_without_hydrogen": {"atoms": "Se–B", "angstrom": 3.03}, "hydrogens_on_no_anion": 0, "oxygens_with_two_or_more_hydrogens": 1, "quench_ps": 15.0, "structure_from_learned_potential": {"lattice_angstrom": [[11.424, 0.0, 0.0], [-5.712, 9.894, 0.0], [0.0, 0.0, 27.582]], "sites_fractional": [["W", 0.1694, 0.6732, 0.0508], ["Se", 0.835, 0.3387, 0.9907], ["Se", 0.8354, 0.341, 0.1118], ["W", 0.3356, 0.0063, 0.0514], ["Se", 0.0029, 0.6734, 0.9902], ["Se", 0.0027, 0.6731, 0.1104], ["W", 0.1685, 0.1734, 0.0513], ["Se", 0.8348, 0.8402, 0.9906], ["Se", 0.8358, 0.8394, 0.1114], ["W", 0.3345, 0.5062, 0.0516], ["Se", 0.0014, 0.173, 0.9911], ["Se", 0.0019, 0.1734, 0.1117], ["W", 0.5012, 0.8398, 0.0521], ["Se", 0.1687, 0.5059, 0.9908], ["Se", 0.1681, 0.5066, 0.1117], ["W", 0.5014, 0.3393, 0.051], ["Se", 0.1692, 0.007, 0.9912], ["Se", 0.1681, 0.006, 0.1114], ["W", 0.6687, 0.6741, 0.051], ["Se", 0.3349, 0.34, 0.991], ["Se", 0.3355, 0.3396, 0.1117], ["W", 0.8352, 0.0064, 0.0515], ["Se", 0.5006, 0.6734, 0.9918], ["Se", 0.5024, 0.6728, 0.112], ["W", 0.6685, 0.1736, 0.0518], ["Se", 0.3365, 0.8403, 0.9909], ["Se", 0.3342, 0.8394, 0.1121], ["W", 0.8361, 0.5066, 0.0505], ["Se", 0.5023, 0.1727, 0.991], ["Se", 0.5016, 0.1737, 0.1118], ["W", 0.0019, 0.8396, 0.0507], ["Se", 0.6684, 0.507, 0.9908], ["Se", 0.669, 0.5071, 0.1101], ["W", 0.0018, 0.34, 0.0513], ["Se", 0.6678, 0.0064, 0.9919], ["Se", 0.6689, 0.0071, 0.1121], ["O", 0.305, 0.4292, 0.7985], ["B", 0.64, 0.0099, 0.3742], ["B", 0.6011, 0.8059, 0.8809], ["O", 0.6933, 0.4918, 0.218], ["B", 0.5856, 0.4184, 0.4233], ["B", 0.9328, 0.0718, 0.7502], ["O", 0.9414, 0.3843, 0.607], ["O", 0.722, 0.0975, 0.8136], ["O", 0.8344, 0.4763, 0.3829], ["B", 0.4296, 0.1044, 0.6256], ["B", 0.0308, 0.9958, 0.2904], ["B", 0.9076, 0.0508, 0.6113], ["Ba", 0.6286, 0.763, 0.7032], ["O", 0.049, 0.4216, 0.716], ["B", 0.5665, 0.5837, 0.8559], ["B", 0.4526, 0.0261, 0.4042], ["O", 0.2606, 0.7282, 0.8483], ["O", 0.3506, 0.9914, 0.4342], ["B", 0.1398, 0.062, 0.7485], ["O", 0.9491, 0.2402, 0.4409], ["B", 0.8018, 0.428, 0.429], ["O", 0.4978, 0.1336, 0.3711], ["B", 0.9675, 0.1893, 0.3051], ["B", 0.1715, 0.0471, 0.8377], ["O", 0.0381, 0.3102, 0.2766], ["O", 0.005, 0.2102, 0.7456], ["B", 0.7994, 0.8342, 0.2547], ["B", 0.5253, 0.1896, 0.7057], ["O", 0.3768, 0.0077, 0.5895], ["Ba", 0.5243, 0.4844, 0.2858], ["O", 0.8787, 0.2962, 0.8556], ["O", 0.034, 0.1074, 0.3061], ["O", 0.3321, 0.66, 0.6433], ["O", 0.9589, 0.1861, 0.6232], ["O", 0.4482, 0.2298, 0.6118], ["O", 0.4769, 0.7979, 0.8771], ["O", 0.5443, 0.4742, 0.5484], ["Ba", 0.9084, 0.4657, 0.2693], ["O", 0.0707, 0.4144, 0.4964], ["O", 0.0998, 0.6052, 0.6348], ["O", 0.2325, 0.7542, 0.6966], ["B", 0.1102, 0.0536, 0.4862], ["B", 0.6561, 0.1049, 0.5712], ["Ba", 0.9645, 0.6009, 0.7166], ["O", 0.1102, 0.6845, 0.316], ["O", 0.1086, 0.3755, 0.8417], ["O", 0.5662, 0.8961, 0.7689], ["O", 0.5386, 0.1624, 0.7497], ["Ba", 0.2245, 0.3451, 0.6897], ["O", 0.9213, 0.7071, 0.4583], ["Ba", 0.4401, 0.1847, 0.5052], ["O", 0.7604, 0.0981, 0.3961], ["B", 0.2447, 0.4556, 0.8359], ["B", 0.82, 0.23, 0.813], ["B", 0.433, 0.5194, 0.778], ["B", 0.6877, 0.9988, 0.7771], ["O", 0.2682, 0.6453, 0.3569], ["Ba", 0.6913, 0.9482, 0.4885], ["O", 0.1335, 0.9767, 0.3089], ["O", 0.625, 0.959, 0.329], ["O", 0.3225, 0.5618, 0.8672], ["B", 0.3292, 0.5763, 0.3747], ["O", 0.6834, 0.8032, 0.4088], ["B", 0.231, 0.9617, 0.2846], ["B", 0.8863, 0.2502, 0.6116], ["O", 0.1782, 0.542, 0.279], ["Ba", 0.2354, 0.2332, 0.3767], ["O", 0.4271, 0.2369, 0.3118], ["O", 0.6329, 0.4937, 0.3812], ["B", 0.0091, 0.406, 0.8531], ["B", 0.1231, 0.6524, 0.833], ["O", 0.2055, 0.9162, 0.2379], ["B", 0.7301, 0.9882, 0.2974], ["O", 0.0381, 0.9498, 0.4506], ["Ba", 0.3511, 0.9207, 0.7683], ["B", 0.1108, 0.5457, 0.5132], ["O", 0.6158, 0.694, 0.8857], ["Ba", 0.8177, 0.585, 0.5435], ["O", 0.998, 0.0013, 0.7522], ["B", 0.3514, 0.6937, 0.8649], ["O", 0.2715, 0.4021, 0.3019], ["O", 0.212, 0.1282, 0.711], ["O", 0.9794, 0.2333, 0.3575], ["B", 0.7808, 0.6223, 0.2209], ["O", 0.8379, 0.7323, 0.6646], ["O", 0.2794, 0.4745, 0.4043], ["B", 0.9737, 0.3152, 0.7429], ["O", 0.1989, 0.0399, 0.79], ["B", 0.5118, 0.3356, 0.6452], ["B", 0.8956, 0.1911, 0.395], ["O", 0.2197, 0.6451, 0.4886], ["B", 0.2219, 0.6782, 0.6596], ["O", 0.4435, 0.5345, 0.7307], ["B", 0.3112, 0.5699, 0.6072], ["O", 0.7484, 0.1638, 0.6079], ["Ba", 0.1307, 0.7755, 0.4026], ["O", 0.9373, 0.8991, 0.2597], ["O", 0.4752, 0.6435, 0.3613], ["B", 0.8869, 0.8353, 0.6342], ["O", 0.0488, 0.5656, 0.551], ["O", 0.7158, 0.9274, 0.8836], ["O", 0.928, 0.8306, 0.587], ["O", 0.9188, 0.6715, 0.2161], ["O", 0.5524, 0.4652, 0.8725], ["O", 0.8565, 0.837, 0.5071], ["O", 0.084, 0.6955, 0.7961], ["O", 0.6817, 0.3991, 0.4503], ["B", 0.427, 0.1295, 0.3295], ["O", 0.8661, 0.3029, 0.7704], ["O", 0.3346, 0.8171, 0.5468], ["O", 0.7338, 0.7133, 0.2309], ["O", 0.6528, 0.1571, 0.5288], ["O", 0.5583, 0.9639, 0.5797], ["O", 0.037, 0.5346, 0.8597], ["O", 0.7831, 0.5717, 0.3152], ["O", 0.4173, 0.558, 0.589], ["O", 0.8904, 0.9591, 0.6465], ["O", 0.7941, 0.0024, 0.7502], ["O", 0.5426, 0.596, 0.808], ["O", 0.0868, 0.0944, 0.85], ["B", 0.9688, 0.3539, 0.4637], ["O", 0.5119, 0.4532, 0.635], ["B", 0.4247, 0.9249, 0.5732], ["O", 0.5302, 0.9622, 0.4048], ["O", 0.7172, 0.8754, 0.2747], ["O", 0.4615, 0.3652, 0.4391], ["B", 0.0681, 0.5068, 0.5977], ["Ba", 0.3316, 0.4552, 0.4922], ["B", 0.3466, 0.7408, 0.51], ["B", 0.9352, 0.8262, 0.4702], ["B", 0.5794, 0.7239, 0.3856], ["O", 0.1858, 0.4848, 0.5887], ["B", 0.494, 0.493, 0.589], ["B", 0.1691, 0.4145, 0.2865], ["O", 0.8928, 0.4144, 0.4567], ["O", 0.8791, 0.0082, 0.564], ["O", 0.0771, 0.0142, 0.5336], ["B", 0.1873, 0.6287, 0.3164], ["O", 0.4641, 0.0833, 0.6696], ["O", 0.2091, 0.1751, 0.473], ["O", 0.2383, 0.0087, 0.8696], ["O", 0.4561, 0.7416, 0.4952], ["B", 0.939, 0.9243, 0.5485], ["O", 0.6631, 0.2516, 0.2294], ["O", 0.5638, 0.3209, 0.6868], ["O", 0.829, 0.1151, 0.2899], ["B", 0.753, 0.5197, 0.3585], ["O", 0.3495, 0.9988, 0.3085], ["H", 0.2772, 0.9063, 0.224], ["H", 0.5806, 0.1967, 0.2471], ["H", 0.6591, 0.3329, 0.2196], ["H", 0.9763, 0.765, 0.2256], ["H", 0.7064, 0.0022, 0.8715], ["H", 0.069, 0.0979, 0.8838], ["H", 0.5792, 0.4721, 0.906], ["H", 0.221, 0.0148, 0.9035]]}, "structure_after_r2scan": {"lattice_angstrom": [[11.424, 0.0, 0.0], [-5.712, 9.894, 0.0], [0.0, 0.0, 27.582]], "sites_fractional": [["W", 0.1805, 0.7028, 0.0427], ["Se", 0.8464, 0.3685, 0.9822], ["Se", 0.8471, 0.3702, 0.1037], ["W", 0.3473, 0.0357, 0.043], ["Se", 0.0138, 0.7023, 0.9818], ["Se", 0.0138, 0.7021, 0.1029], ["W", 0.1801, 0.2031, 0.043], ["Se", 0.8466, 0.8691, 0.9822], ["Se", 0.8471, 0.8689, 0.1037], ["W", 0.3464, 0.5354, 0.0435], ["Se", 0.0131, 0.2024, 0.9823], ["Se", 0.0133, 0.2024, 0.1036], ["W", 0.5135, 0.8701, 0.0435], ["Se", 0.1803, 0.5355, 0.9825], ["Se", 0.1793, 0.5359, 0.1036], ["W", 0.5131, 0.369, 0.0429], ["Se", 0.1799, 0.0356, 0.9827], ["Se", 0.1797, 0.0354, 0.1032], ["W", 0.6807, 0.7029, 0.0429], ["Se", 0.3465, 0.3698, 0.9824], ["Se", 0.3469, 0.3688, 0.1038], ["W", 0.8468, 0.0355, 0.043], ["Se", 0.513, 0.703, 0.9837], ["Se", 0.514, 0.7027, 0.1039], ["W", 0.6803, 0.2029, 0.0433], ["Se", 0.3477, 0.8692, 0.9822], ["Se", 0.3462, 0.8692, 0.1037], ["W", 0.8471, 0.5357, 0.0425], ["Se", 0.5138, 0.2024, 0.9824], ["Se", 0.5133, 0.2028, 0.1037], ["W", 0.0126, 0.8682, 0.0428], ["Se", 0.68, 0.536, 0.9821], ["Se", 0.6805, 0.5361, 0.1028], ["W", 0.0129, 0.3689, 0.043], ["Se", 0.6801, 0.0364, 0.9827], ["Se", 0.6808, 0.0365, 0.1039], ["O", 0.2605, 0.3903, 0.7889], ["B", 0.6421, 0.0111, 0.378], ["B", 0.5684, 0.7527, 0.8761], ["O", 0.6979, 0.495, 0.2159], ["B", 0.592, 0.4241, 0.4265], ["B", 0.9149, 0.0453, 0.751], ["O", 0.9545, 0.3887, 0.6021], ["O", 0.6936, 0.0576, 0.8157], ["O", 0.8374, 0.4761, 0.3849], ["B", 0.4295, 0.1034, 0.6331], ["B", 0.0308, 0.9898, 0.2983], ["B", 0.9021, 0.0459, 0.6117], ["Ba", 0.6062, 0.7291, 0.7034], ["O", 0.9963, 0.3869, 0.7125], ["B", 0.5245, 0.5281, 0.8476], ["B", 0.4658, 0.0345, 0.4132], ["O", 0.2286, 0.6908, 0.8515], ["O", 0.3666, 0.003, 0.4443], ["B", 0.1368, 0.0604, 0.7459], ["O", 0.9519, 0.2494, 0.4432], ["B", 0.8093, 0.4374, 0.432], ["O", 0.5137, 0.1445, 0.3808], ["B", 0.9707, 0.1869, 0.308], ["B", 0.1953, 0.0517, 0.8335], ["O", 0.0421, 0.3073, 0.2794], ["O", 0.9689, 0.1802, 0.7403], ["B", 0.8015, 0.8295, 0.2611], ["B", 0.5134, 0.1824, 0.7151], ["O", 0.382, 0.0094, 0.5959], ["Ba", 0.5248, 0.475, 0.2852], ["O", 0.8422, 0.2658, 0.8553], ["O", 0.0389, 0.1064, 0.3106], ["O", 0.3435, 0.6694, 0.6449], ["O", 0.9545, 0.1827, 0.6215], ["O", 0.4529, 0.2307, 0.6191], ["O", 0.4464, 0.7504, 0.8734], ["O", 0.5539, 0.4737, 0.5526], ["Ba", 0.9182, 0.4742, 0.2668], ["O", 0.0854, 0.4289, 0.4955], ["O", 0.1077, 0.6005, 0.6372], ["O", 0.2312, 0.7436, 0.7015], ["B", 0.1161, 0.059, 0.4909], ["B", 0.661, 0.1114, 0.5716], ["Ba", 0.9582, 0.5987, 0.7158], ["O", 0.1201, 0.6895, 0.3189], ["O", 0.0671, 0.3467, 0.8327], ["O", 0.5469, 0.859, 0.7687], ["O", 0.5207, 0.1523, 0.7593], ["Ba", 0.1805, 0.3248, 0.6837], ["O", 0.9376, 0.7148, 0.4583], ["Ba", 0.4461, 0.195, 0.5124], ["O", 0.7633, 0.0982, 0.4], ["B", 0.2038, 0.4171, 0.8276], ["B", 0.7841, 0.1928, 0.8137], ["B", 0.3909, 0.4779, 0.7697], ["B", 0.6679, 0.9595, 0.7799], ["O", 0.2783, 0.6474, 0.3589], ["Ba", 0.6987, 0.9508, 0.4899], ["O", 0.1285, 0.9678, 0.3202], ["O", 0.6264, 0.9638, 0.3324], ["O", 0.2878, 0.5174, 0.8598], ["B", 0.3398, 0.5784, 0.3761], ["O", 0.6901, 0.8054, 0.409], ["B", 0.234, 0.9607, 0.2988], ["B", 0.8899, 0.2552, 0.6101], ["O", 0.1796, 0.539, 0.2827], ["Ba", 0.238, 0.2355, 0.3824], ["O", 0.4295, 0.2289, 0.3183], ["O", 0.6357, 0.493, 0.3829], ["B", 0.971, 0.3767, 0.8494], ["B", 0.0935, 0.6254, 0.834], ["O", 0.23, 0.9366, 0.2504], ["B", 0.7326, 0.9857, 0.302], ["O", 0.0492, 0.9586, 0.4537], ["Ba", 0.3445, 0.9029, 0.7761], ["B", 0.1269, 0.5601, 0.5125], ["O", 0.5794, 0.6388, 0.8773], ["Ba", 0.8308, 0.5874, 0.5434], ["O", 0.9961, 0.9918, 0.7544], ["B", 0.3184, 0.6497, 0.8623], ["O", 0.2744, 0.4023, 0.3076], ["O", 0.1966, 0.1246, 0.706], ["O", 0.9811, 0.2334, 0.3603], ["B", 0.7838, 0.6254, 0.2201], ["O", 0.8317, 0.7283, 0.666], ["O", 0.2937, 0.4816, 0.4079], ["B", 0.9291, 0.2794, 0.7403], ["O", 0.2087, 0.0454, 0.7848], ["B", 0.5178, 0.3357, 0.6528], ["B", 0.8977, 0.1945, 0.3979], ["O", 0.234, 0.6604, 0.4874], ["B", 0.2281, 0.6771, 0.6627], ["O", 0.4024, 0.5034, 0.7227], ["B", 0.327, 0.577, 0.6104], ["O", 0.7508, 0.1782, 0.6085], ["Ba", 0.1553, 0.7855, 0.4065], ["O", 0.9388, 0.8924, 0.2676], ["O", 0.4847, 0.6434, 0.3607], ["B", 0.8818, 0.8322, 0.6359], ["O", 0.0717, 0.581, 0.5521], ["O", 0.6844, 0.8727, 0.8808], ["O", 0.9243, 0.8268, 0.5888], ["O", 0.9224, 0.6774, 0.2141], ["O", 0.5041, 0.4074, 0.8642], ["O", 0.8629, 0.8359, 0.5075], ["O", 0.0645, 0.6794, 0.7975], ["O", 0.6918, 0.4134, 0.4544], ["B", 0.4318, 0.1284, 0.3411], ["O", 0.8248, 0.2611, 0.7703], ["O", 0.3434, 0.8309, 0.5466], ["O", 0.7367, 0.7142, 0.2342], ["O", 0.6579, 0.1588, 0.528], ["O", 0.5657, 0.9718, 0.5816], ["O", 0.9986, 0.5046, 0.8574], ["O", 0.7798, 0.5607, 0.3152], ["O", 0.4358, 0.5639, 0.5961], ["O", 0.887, 0.9574, 0.6478], ["O", 0.7783, 0.9608, 0.7568], ["O", 0.5022, 0.5436, 0.7997], ["O", 0.1299, 0.1136, 0.8527], ["B", 0.9776, 0.3656, 0.4653], ["O", 0.5359, 0.4597, 0.6398], ["B", 0.4318, 0.9328, 0.5759], ["O", 0.5334, 0.9609, 0.4094], ["O", 0.7196, 0.8686, 0.2832], ["O", 0.4683, 0.3702, 0.4431], ["B", 0.0834, 0.5126, 0.5972], ["Ba", 0.3475, 0.4678, 0.4966], ["B", 0.3586, 0.7528, 0.5116], ["B", 0.947, 0.8314, 0.4711], ["B", 0.5896, 0.7255, 0.3854], ["O", 0.2038, 0.4919, 0.5894], ["B", 0.5101, 0.4957, 0.5944], ["B", 0.1714, 0.412, 0.2907], ["O", 0.9016, 0.4273, 0.4604], ["O", 0.873, 0.0014, 0.5647], ["O", 0.0775, 0.0143, 0.5376], ["B", 0.1942, 0.6301, 0.3192], ["O", 0.4556, 0.0783, 0.6778], ["O", 0.2152, 0.1828, 0.4796], ["O", 0.2558, 0.9936, 0.8601], ["O", 0.4667, 0.7456, 0.5006], ["B", 0.9384, 0.9207, 0.5502], ["O", 0.6602, 0.2606, 0.245], ["O", 0.559, 0.3158, 0.696], ["O", 0.8327, 0.1108, 0.2924], ["B", 0.754, 0.515, 0.3595], ["O", 0.3424, 0.9903, 0.3288], ["H", 0.3109, 0.9403, 0.2385], ["H", 0.5753, 0.2113, 0.2619], ["H", 0.6558, 0.3338, 0.2273], ["H", 0.9773, 0.7711, 0.2234], ["H", 0.6742, 0.9501, 0.8735], ["H", 0.1092, 0.0963, 0.8867], ["H", 0.5348, 0.4164, 0.8972], ["H", 0.2504, 0.9991, 0.8947]]}, "definitions": "The barrier for holes is the channel's valence edge less the insulator's, and that for electrons is the insulator's conduction edge less the channel's. By our own rule, the glass's valence edge passes over one filled level for every 20 anions, which in oxides usually puts it 0.2 to 0.7 eV under the highest, and with nitrogen can put it further. Its conduction edge passes over up to as many empty levels that are spread over fewer than ten atoms.", "run_times": ["r²SCAN and HSE06 on the channel in our DFT code, 2 runs (3 to 12 atoms): 24 to 45 s each on 16 vCPUs (AMD EPYC, Intel Xeon).", "melt, quench and vibrations of the glass with PET-MAD, 6 runs (120 atoms): 1,248 to 2,331 s each on 4 vCPUs (AMD EPYC, Intel Xeon).", "r²SCAN relaxation of the glass in our DFT code, 6 runs (120 atoms): 449 to 1,392 s each on 16 vCPUs (AMD EPYC, Intel Xeon).", "levels of the glass in our DFT code, once with HSE06 and twice with dielectric-dependent PBE0, 6 runs (120 atoms): 232 to 1,377 s each on 16 vCPUs (AMD EPYC, Intel Xeon).", "melt and quench of the film with PET-MAD, 16 runs (156 atoms): 1,257 to 3,129 s each on 4 vCPUs (AMD EPYC, Intel Xeon).", "relaxation of the sheet on the film with PET-MAD and D3, 16 runs (192 atoms): 306 to 1,503 s each on 4 vCPUs (AMD EPYC, Intel Xeon).", "r²SCAN+rVV10 relaxation of the stack in our DFT code, 16 runs (192 atoms): 70 to 248 s each on 16 vCPUs (AMD EPYC, Intel Xeon)."]}